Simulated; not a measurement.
{"step": "CHOH* → HCO* + H*", "face": "C54-TiSi₂(131)", "about": "Part of a network of reactions for the thermal atomic layer deposition of TiSi2 on itself. The slab was cut from the crystal at rev-vdW-DF2's lattice (a = 4.805, b = 8.267, c = 8.541 Å), and is 7.5 Å thick, with its lowest 50% of atoms held and Si and Ti outermost. In rev-vdW-DF2 its surface energy is 10% above that of the lowest face that was tried, (111), at chemical potentials midway between those of the film's equilibria with its two neighbouring solids. In rev-vdW-DF2's tests of this slab with Cl, CO and an adatom, a finer k-mesh than the energies' moved an energy of adsorption by up to 0.01 eV (0.8%), a wider cell (where the site was the same) by 0.008 eV (0.5%), and more held layers by 0.01 eV (0.7%), where the percentages are of those energies' mean size. By rev-vdW-DF2's static energies this ending would take up more Si even at the film's Si-poor limit, so a lone fragment here binds to a face that would probably be partly covered. The film is taken to be this form of the crystal, though it may grow in another, or be amorphous.", "method": "Plane-wave PAW DFT in our DFT code. rev-vdW-DF2 made the structures and vibrations, from starts that learned potentials proposed, and r²SCAN+rVV10, optB88-vdW and RPBE are single points on those structures. optB88-vdW is close kin to rev-vdW-DF2, so their agreement shows little, and RPBE has no dispersion, so it binds large fragments too weakly. A star marks what is adsorbed. Each fragment is alone in its cell on a clean face, where a film that grows is crowded and rough. Energies are electronic, with no zero-point energy unless they say so. The slab is Ti24Si48, with its lowest 36 atoms held, in a cell of 1.11 nm² by 22.5 Å, with a dipole correction. Its k-mesh is 2×2 shifted for structures and 3×3 shifted for energies, which are extrapolated from a Gaussian smearing of 0.2 eV. Each energy had a search for lower electronic states. rev-vdW-DF2's also tested for a magnet, and the other methods have spin only where it found one. Wavenumbers are with the slab held still, so by the reduced mass the stretch of a bond to one of its atoms is too low, by up to about half where that atom is much the lighter. Reactants and products are each at their lowest found, and apart, from runs that aren't among those timed here. Atoms count as bonded within 1.22 times the sum of their covalent radii plus 0.1 Å, and hollows of different stacking aren't told apart.", "search": "The learned potential PET-MAD began 18 scans and 40 guesses with the bonds half made, and refined the lowest, which it also tried at 24 other places. Another learned potential climbed from 32 copies of the lowest tops. DFT tried 2 of the lowest paths, and a lower one may exist. Moves between sites and conformers are taken to be faster than the step. One calculator jumped between all these structures, which is the likely cause of any warning on its trajectory's energy.", "known_errors": ["Against 15 barriers of small molecules on Ru, Rh, Ir and NiAl, derived from measurements (three are those of functionals that match molecular beams, one of them RPBE), the mean absolute error was 0.41 eV (46% of the mean size) in rev-vdW-DF2, 0.50 (55%) in r²SCAN+rVV10, 0.35 (39%) in optB88-vdW and 0.16 (18%) in RPBE. On average rev-vdW-DF2 put the 7 from the gas 0.56 eV (77%) too low, the 5 splittings on the surface 0.29 eV (31%) too low and the 3 recombinations 0.28 eV (22%) too high. In rev-vdW-DF2, 29 differences between them of over 0.2 eV (0.87 on average) were 58% off, and 86% had the right sign. So rev-vdW-DF2 missed our pass mark (0.2 eV and 25%, with differences under 50% off and 85% right in sign). RPBE met it. Trends between faces are barely tested. No measured case had a halogen, a precursor or a large ligand, or was on Mo or a silicide.", "A random 162 steps were searched again on PET-MAD alone, about three times as hard and from another seed. In rev-vdW-DF2 its top was over 0.1 eV lower (about 14% of a typical barrier) in 24, and that much higher in 11. Only 10 of the lower ones were converged saddles that lead to the products, and those were at most 0.5 eV lower.", "As a test of the program alone, VASP made r²SCAN+rVV10 single points on the same structures for 1099 steps of smaller fragments without spin. Its barriers differed from our DFT code's by a mean 0.004 eV (0.6% of their mean size), and by at most 0.03."], "outcome": "The top is a saddle that was converged on DFT's forces, with a negative curvature along its mode. DFT relaxations from its two sides gave the structures before and after it. Those could stop at 0.05 eV/Å, so either may be a shelf and no true minimum.", "top_above_the_reactants_eV": {"rev-vdW-DF2": 0.53, "r²SCAN+rVV10": 0.6, "optB88-vdW": 0.56, "RPBE": 0.56, "range": "0.07 eV, 12% of their mean size (0.07 eV without RPBE)"}, "reaction_energy_eV": {"rev-vdW-DF2": -0.8, "r²SCAN+rVV10": -0.75, "optB88-vdW": -0.81, "RPBE": -0.74, "range": "0.07 eV, 9% of their mean size (0.06 eV without RPBE)", "signs": "agree"}, "rates": {"about": "By transition-state theory, at kT/h over the highest in free energy of the top and the two sides, with no tunnelling, diffusion or count of equivalent paths. Where two fragments meet, a constant is per site, and is to be multiplied by both coverages. The adsorbate's atoms vibrate harmonically on a rigid slab, with imaginary modes and those under 50 cm⁻¹ raised to that, which understates the entropy of what is loosely bound.", "°C": [200, 300, 400], "forward": {"rev-vdW-DF2_zero_point_change_to_the_top_eV": -0.16, "rev-vdW-DF2_prefactor_over_the_top_at_300_°C_per_s": "3.8e+12", "log10_rate_constant_per_s": {"rev-vdW-DF2": [8.6, 9.3, 9.8], "r²SCAN+rVV10": [7.9, 8.7, 9.3], "optB88-vdW": [8.2, 9.0, 9.6], "RPBE": [8.2, 9.0, 9.6], "range": [0.7, 0.6, 0.5], "range_without_RPBE": [0.7, 0.6, 0.5]}}, "backward": {"rev-vdW-DF2_zero_point_change_to_the_top_eV": -0.03, "rev-vdW-DF2_prefactor_over_the_top_at_300_°C_per_s": "8.7e+12", "log10_rate_constant_per_s": {"rev-vdW-DF2": [-1.0, 1.5, 3.2], "r²SCAN+rVV10": [-1.1, 1.4, 3.1], "optB88-vdW": [-1.5, 1.1, 2.9], "RPBE": [-0.7, 1.7, 3.4], "range": [0.8, 0.6, 0.5], "range_without_RPBE": [0.5, 0.4, 0.3]}}}, "in_rev-vdW-DF2": {"apart": {"CHOH*": "C to 1 Si and 2 Ti; O to 1 Ti", "HCO*": "C to 1 Si and 2 Ti; H to 1 Ti; O to 1 Ti", "H*": "H to 2 Ti"}, "along_the_path": {"before": {"eV_against_the_top_on_the_structures_mesh": -0.54, "parting_O3–H4_Å": 0.98, "bonded": "C to 1 Si and 2 Ti; O to 1 Ti"}, "top": {"eV_against_the_top_on_the_structures_mesh": 0.0, "parting_O3–H4_Å": 1.3, "bonded": "C to 1 Si and 2 Ti; O to 1 Ti; H to 1 Si and 1 Ti"}, "after": {"eV_against_the_top_on_the_structures_mesh": -0.94, "parting_O3–H4_Å": 2.43, "bonded": "C to 1 Si and 2 Ti; H to 1 Ti; O to 1 Ti; H to 1 Si and 1 Ti"}}, "at_the_top": {"bonds_to_the_slab_Å": {"C1–Si(s)": [1.9], "C1–Ti(s)": [2.23, 2.28], "O3–Ti(s)": [2.04], "H4–Si(s)": [1.88], "H4–Ti(s)": [1.94]}, "own_bonds_Å": {"C1–H2": 1.11, "C1–O3": 1.4}, "bader_charge_e": -1.4, "bader_charges_e": {"C1": -0.59, "H2": 0.05, "O3": -0.97, "H4": 0.12}, "work_function_eV": {"clean": 4.38, "with_it": 4.48}, "d_band_centre_of_the_bonded_atoms_when_clean_eV": 1.09, "largest_move_of_a_slab_atom_Å": 0.31, "wavenumbers_cm-1": "1331i 224 296 366 419 489 659 1004 1017 1178 1262 2840", "structure_Å": "C1 0.00 0.00 1.09; H2 -0.24 -0.92 1.67; O3 -0.45 1.15 1.77; H4 0.09 2.10 1.07; Ti(s) -0.40 -1.43 -0.57; Ti(s) -1.36 1.44 -0.03; Si(s) 1.52 0.25 -0.01; Si(s) 0.83 2.73 -0.54"}}, "run_times": ["a search for a fragment's poses with the learned potential PET-MAD (76 atoms): 216 s on 16 vCPUs (Intel Xeon).", "a search for a step's saddles with the learned potential PET-MAD (76 atoms): 699 s on 16 vCPUs (AMD EPYC).", "rev-vdW-DF2 search for a saddle and its ends in our DFT code, with the learned potential PET-MAD choosing the steps (76 atoms): 364 s on 16 vCPUs (AMD EPYC).", "rev-vdW-DF2 relaxation of a slab in our DFT code (72 atoms): 31 s on 16 vCPUs (AMD EPYC).", "rev-vdW-DF2 single point on a slab in our DFT code, with a search for lower electronic states, 3 runs (72 to 76 atoms): 17 to 326 s each on 16 vCPUs (AMD EPYC, Intel Xeon).", "r²SCAN+rVV10 single point on a slab in our DFT code, with a search for lower electronic states, 2 runs (72 to 76 atoms): 96 to 97 s each on 16 vCPUs (AMD EPYC).", "optB88-vdW single point on a slab in our DFT code, with a search for lower electronic states, 2 runs (72 to 76 atoms): 41 to 61 s each on 16 vCPUs (AMD EPYC).", "RPBE single point on a slab in our DFT code, with a search for lower electronic states, 2 runs (72 to 76 atoms): 38 to 50 s each on 16 vCPUs (Intel Xeon).", "searches for saddles and their ends with a learned potential, and not DFT (76 atoms): 15 s on one shared H100.", "rev-vdW-DF2 force constants of an adsorbate by finite differences in our DFT code (76 atoms): 236 s on 16 vCPUs (AMD EPYC)."]}